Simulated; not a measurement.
{"formula": "RbTlCoBr4", "space_group": "P2_1/m", "property": "refractive index and optical absorption", "method": {"name": "r²SCAN+U+rVV10 by independent particles, moved to HSE06's gap, without excitons, local fields, phonons or spin–orbit coupling", "program": "dft", "known_error": "We have no test on magnets, and in our tests on 54 other crystals with direct gaps over 1.2 eV, it missed the refractive index measured below the gap by 3% on average."}, "notes": ["In a magnet one shift for all transitions is crude, and those within an ion's own shell, which colour many such crystals, are missing. If p, d or f levels of Tl form a band edge, spin–orbit coupling mixes them, which can brighten a weak or forbidden transition, though not one that parity forbids.", "The onsets share the error of HSE06's gap. In our tests on 44 magnetic insulators of 3d metals, HSE06 missed the measured gap, mostly an edge of absorption, by 0.7 eV on average, and was usually too wide.", "The remaining notes are on the crystal's structure and ground state.", "In our tests on five chlorides and bromides, the gap in r²SCAN with a U was up to 1.5 eV too narrow.", "r²SCAN+U+rVV10 can choose the wrong magnetic order, or give one to a crystal that really has none."], "values": {"refractive_index_at_long_wavelengths": 1.87, "electronic_permittivity": 3.51, "refractive_index_at_589_nm": 1.92, "refractive_index_at_589_nm_by_polarisation": {"along b": 1.91, "nearly perpendicular to the bc plane": 1.91, "at 9° from c": 1.95}, "birefringence_at_long_wavelengths": 0.036, "birefringence_at_589_nm": 0.039, "abbe_number": 24, "onset_of_direct_absorption_at_1_per_μm_eV": 4.03, "onset_above_band_gap_eV": 0.07, "onset_of_direct_absorption_at_10_per_μm_eV": 4.77, "direct_absorption_at_589_nm_per_μm": 0, "efficiency_of_an_ideal_solar_cell_0.5_μm_thick_by_direct_absorption_percent": 0.0}, "structure": {"cell": {"a": 7.079, "b": 7.313, "c": 9.435, "beta": 109.57}, "sites": [["Rb", "2e", 0.1992, 0.25, 0.035], ["Tl", "2e", 0.2938, 0.25, 0.5829], ["Co", "2e", 0.7995, 0.25, 0.2226], ["Br", "2e", 0.5746, 0.25, 0.3641], ["Br", "2e", 0.6417, 0.25, 0.951], ["Br", "4f", 0.0255, -0.0059, 0.291]], "relaxed_in": "r²SCAN+U+rVV10 (U = 2.3 eV on Co)", "starting_structure": "a calculated one from the Alexandria database"}, "ground_state": {"method": "r²SCAN+U+rVV10", "program": "dft", "energy_above_hull_meV_per_atom": 8, "magnetic_order": "antiferromagnetic"}, "notes_on_the_results": {"notes": ["Every transition is moved up by 0.88 eV, which makes the least direct gap 4.00 eV, as in HSE06. The band gap in HSE06 is 3.96 eV, and without phonons nothing is absorbed between the two.", "The transition across r²SCAN+U+rVV10's least direct gap is forbidden or nearly so: its Kane energy 2|p|²/m is under 0.01 eV. The first transition at that point whose mean Kane energy is 1 eV or more lies 1.38 eV higher.", "The polarisations' onsets lie close together: their spread, from where one reaches 1 per μm to where all do, is 0.05 eV.", "Up to 11 eV, the mean ε₂, smoothed by 0.1 eV, has peaks of 1.2 at 4.9 eV, 5.1 at 6.4 eV and 4.0 at 9.8 eV."]}, "run_times": {"this_property": ["HSE06 single point with band energies (28 atoms, 9 k-points, bands at 11 k-points, spin-polarised): 2.0 min on 32 vCPUs (Intel Xeon).", "r²SCAN+U+rVV10 single point with independent-particle optics (28 atoms, 54 k-points, 312 bands, k·p interpolation between the k-points, spin-polarised): 6.2 min on 16 vCPUs (Intel Xeon).", "r²SCAN+U+rVV10 single point with independent-particle optics (28 atoms, 54 k-points, 1 k-point for the optics, 85 empty bands, spin-polarised): 2.0 min on 16 vCPUs (AMD EPYC).", "Together these used 3.3 vCPU-hours."]}}